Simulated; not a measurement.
{"formula": "K2AgGeCl5", "space_group": "Cmc2_1", "property": "electric field gradients and quadrupole couplings", "method": {"name": "r²SCAN+rVV10", "program": "dft", "known_error": "In our tests on 74 crystals, 83 quadrupole couplings of various elements lay typically 10% from the measured ones, and within 25% four times in five, though small ones can be far off."}, "notes": ["The gradients are for atoms at rest. Vzz is the tensor's principal value of largest size. A coupling is the size of eQVzz/h, for the isotope's tabulated quadrupole moment Q (Stone, IAEA, INDC(NDS)-0833, 2021). A site's number counts its element's sites in the structure's order.", "The remaining notes are on the crystal's structure and ground state.", "r²SCAN+rVV10 puts Cu's and Ag's filled d levels too high, so such a compound's gap is typically 1 to 2 eV too narrow, and can close."], "caution": "Some of these results are doubtful; see the notes after them.", "values": {"sites": {"K1": {"Vzz_1e21_V_per_m2": 1.15, "asymmetry": 0.69, "isotope": "39K", "quadrupole_coupling_size_MHz": 1.68, "highest_NQR_line_MHz": 0.905}, "K2": {"Vzz_1e21_V_per_m2": -1.36, "asymmetry": 0.94, "isotope": "39K", "quadrupole_coupling_size_MHz": 1.99, "highest_NQR_line_MHz": 1.13}, "Ag": {"Vzz_1e21_V_per_m2": 8.07, "asymmetry": 0.48}, "Ge": {"Vzz_1e21_V_per_m2": -6.77, "asymmetry": 0.75, "isotope": "73Ge", "quadrupole_coupling_size_MHz": 32.1, "highest_NQR_line_MHz": 5.09}, "Cl1": {"Vzz_1e21_V_per_m2": -4.95, "asymmetry": 0.58, "Vzz_axis": "at 78° to its shortest bond (to Ge)", "isotope": "35Cl", "quadrupole_coupling_size_MHz": 9.78, "highest_NQR_line_MHz": 5.16}, "Cl2": {"Vzz_1e21_V_per_m2": 6.31, "asymmetry": 0.79, "Vzz_axis": "along a", "isotope": "35Cl", "quadrupole_coupling_size_MHz": 12.5, "highest_NQR_line_MHz": 6.85}, "Cl3": {"Vzz_1e21_V_per_m2": 12.8, "asymmetry": 0.16, "Vzz_axis": "towards a neighbouring Ge", "isotope": "35Cl", "quadrupole_coupling_size_MHz": 25.2, "highest_NQR_line_MHz": 12.7}, "Cl4": {"Vzz_1e21_V_per_m2": 6.87, "asymmetry": 0.2, "Vzz_axis": "towards a neighbouring Ag", "isotope": "35Cl", "quadrupole_coupling_size_MHz": 13.6, "highest_NQR_line_MHz": 6.84}, "Cl5": {"Vzz_1e21_V_per_m2": 8.15, "asymmetry": 0.68, "Vzz_axis": "towards a neighbouring Ge", "isotope": "35Cl", "quadrupole_coupling_size_MHz": 16.1, "highest_NQR_line_MHz": 8.64}}}, "structure": {"cell": {"a": 4.486, "b": 17.504, "c": 12.274}, "sites": [["K", "4a", 0, 0.1081, 0], ["K", "4a", 0, 0.1437, 0.3641], ["Ag", "4a", 0, 0.2264, 0.6258], ["Ge", "4a", 0, 0.4545, 0.2276], ["Cl", "4a", 0, 0.073, 0.6263], ["Cl", "4a", 0, 0.2812, 1.0062], ["Cl", "4a", 0, 0.331, 0.3051], ["Cl", "4a", 0, 0.3662, 0.68], ["Cl", "4a", 0, 0.492, 0.9148]], "relaxed_in": "r²SCAN+rVV10", "starting_structure": "a calculated one from the Alexandria database"}, "ground_state": {"method": "r²SCAN+rVV10", "program": "dft", "energy_above_hull_meV_per_atom": 71, "magnetic_order": "none"}, "notes_on_the_results": {"notes": ["By Löwdin's projections, Cl3's p orbital along the axis of Vzz holds 1.64 electrons, and the two across it 1.92 each on average; Cl4's p orbital along the axis of Vzz holds 1.82 electrons, and the two across it 1.94 each on average; Cl5's p orbital along the axis of Vzz holds 1.70 electrons, and the two across it 1.92 each on average. These counts move charge from anions to cations, so they compare only between sites with like neighbours, and to about 0.03 electron. In our tests such counts followed large changes of a gradient, but not always those of about 10%.", "Where the asymmetry is near 1, Vzz's sign and axis say little."]}, "run_times": {"this_property": ["r²SCAN+rVV10 single point with electric field gradients (18 atoms, 96 k-points): 10 s on 16 vCPUs (AMD EPYC).", "r²SCAN+rVV10 single point (18 atoms, 96 k-points): 36 s on 16 vCPUs (Intel Xeon).", "Together these used 12 vCPU-minutes."]}}